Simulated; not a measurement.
{"formula": "Y2Ni3PtP4", "space_group": "P-4m2", "property": "relaxed structure and formation energy", "method": {"name": "r²SCAN", "program": "dft", "known_error": "On compounds other than oxides and halides in our tests, it missed measured formation enthalpies by 0.06 eV per atom and volumes by 1.6% on average. Its competing phases and elements may have used any of our builds. Put on one zero, their energies agreed within 0.13 meV per atom in nine of ten, but about one magnetic run in fifty ended in another state."}, "notes": ["A learned potential took the relaxation's first steps, and DFT finished it. No distortion of lower symmetry was looked for, except any that an order of spins or orbitals brings, so the crystal may be unstable against one.", "The values with spin–orbit coupling rest on a further run, with no atom moved. All the others leave it out.", "The hull is built from a list of measured and predicted phases of these elements, in the same method. Most of those were relaxed by a learned potential and then loosely by DFT, which in a few left the potential's cell as it was.", "In our tests the cohesive energies of 22 transition metals missed by 0.4 eV per atom on average, and a compound carries its elements' errors in proportion.", "The states at the Fermi level are averaged over about 0.1 eV.", "A label such as Ni1 counts that element's sites, in the structure's order.", "Our list of phases has no other structure of this formula, so none was compared."], "values": {"formation_energy_eV_per_atom": -1.041, "energy_above_hull_meV_per_atom": 93, "cohesive_energy_eV_per_atom": 5.18, "band_gap_eV": 0.0, "states_at_fermi_level_per_eV_per_atom": 0.35, "unenhanced_sommerfeld_coefficient_mJ_per_K2_per_mol_of_atoms": 0.83, "density_g_per_cm3": 7.51, "volume_Å3_per_atom": 14.88, "magnetic_order": "none", "formation_energy_with_spin_orbit_eV_per_atom": -1.036, "band_gap_with_spin_orbit_eV": 0.0, "states_at_fermi_level_with_spin_orbit_per_eV_per_atom": 0.35, "dimensions_of_bonding": 3, "is_polar": false, "nearest_neighbours_Å": {"Ni–P": 2.24, "Pt–P": 2.4, "Y–P": 2.98}, "neighbours": {"Y": "8 P (4 at 2.98 and 4 at 3.06 Å), 7 Ni (4 at 3.09, 2 at 3.11 and 1 at 3.20 Å) and 2 Pt at 3.11 Å [1 more P at 3.65 Å]", "Ni1": "4 P at 2.40 Å, 4 Pt at 2.86 Å and 4 Y at 3.11 Å [NiP₄ tetrahedron, angles 107 to 115°]", "Ni2": "5 P (1 at 2.24 and 4 at 2.26 Å) and 5 Y (4 at 3.09 and 1 at 3.20 Å) [distorted NiP₅ square pyramid]", "Pt": "4 P at 2.40 Å, 4 Ni at 2.86 Å and 4 Y at 3.11 Å [PtP₄ tetrahedron, angles 107 to 115°]", "P1 and P2": "4 Ni at 2.26 Å and 4 Y at 2.98 Å", "P3": "3 Ni (1 at 2.24 and 2 at 2.40 Å), 2 Pt at 2.40 Å and 4 Y at 3.06 Å"}, "shortest_distances_of_other_pairs_Å": {"Ni–Ni": 3.51}, "lowest_mixture_of_other_formulas": [{"formula": "Y6Ni20P13", "space_group": "P-6", "share_of_atoms": 0.585, "formation_energy_eV_per_atom": -0.968, "structure_is_from": "the Materials Project"}, {"formula": "YPtP", "space_group": "P-6m2", "share_of_atoms": 0.158, "formation_energy_eV_per_atom": -1.518, "structure_is_from": "the Materials Project"}, {"formula": "PtP2", "space_group": "Pa-3", "share_of_atoms": 0.142, "formation_energy_eV_per_atom": -0.794, "structure_is_from": "the Materials Project"}, {"formula": "YP", "space_group": "Fm-3m", "share_of_atoms": 0.115, "formation_energy_eV_per_atom": -1.872, "structure_is_from": "the Materials Project"}], "energy_above_that_mixture_meV_per_atom": 93}, "structure": {"cell": {"a": 4.045, "c": 9.093}, "sites": [["Y", "2g", 0, 0.5, 0.26], ["Ni", "1a", 0, 0, 0], ["Ni", "2g", 0, 0.5, 0.6121], ["Pt", "1b", 0.5, 0.5, 0], ["P", "1c", 0.5, 0.5, 0.5], ["P", "1d", 0, 0, 0.5], ["P", "2g", 0, 0.5, 0.8585]], "relaxed_in": "r²SCAN", "before_relaxation": {"source": "a calculated one from the Alexandria database", "space_group": "P-4m2", "cell": {"a": 4.064, "c": 9.172}, "sites": [["Y", "2g", 0, 0.5, 0.26], ["Ni", "1a", 0, 0, 0], ["Ni", "2g", 0, 0.5, 0.6132], ["Pt", "1b", 0.5, 0.5, 0], ["P", "1c", 0.5, 0.5, 0.5], ["P", "1d", 0, 0, 0.5], ["P", "2g", 0, 0.5, 0.8589]]}}, "notes_on_the_results": {"notes": ["Through its 8 P, Y shares faces with 4 Y and 5 Ni, edges with 4 Y, 2 Ni and 2 Pt, and corners with 4 Y, 8 Ni and 4 Pt. Through its 4 P, Ni1 shares edges with 4 Y and 4 Pt, and corners with 8 Y and 8 Ni (Ni–P–Ni 115 to 122°). Through its 5 P, Ni2 shares faces with 5 Y, edges with 4 Ni, and corners with 4 Y, 6 Ni (Ni–P–Ni 122 to 127°) and 2 Pt. Through its 4 P, Pt shares edges with 4 Y and 4 Ni, and corners with 8 Y, 4 Ni and 4 Pt (Pt–P–Pt 115°).", "The formation energy is relative to hcp Y (ferromagnetic in r²SCAN, unlike the real metal; the moments lower that metal by about 40 meV per Y atom), ferromagnetic fcc Ni, fcc Pt and black P (measured enthalpies usually start from red P or else from white P, which lies higher).", "No lower state came from starting with parallel or opposed spins."]}, "run_times": {"relaxation_and_ground_state": ["The learned potential PET-OMat, first guess at the structure, which DFT may not use (10 atoms): 10 s on 4 vCPUs (AMD EPYC).", "r²SCAN single point, 8 runs: from 10 s (10 atoms, 216 k-points, light settings) to 36 s (20 atoms, 108 k-points, spin-polarised, light settings) on 4 vCPUs (AMD EPYC), summing to 2.4 min.", "r²SCAN single point, 3 runs (20 atoms, 128 k-points, spin-polarised, light settings): 15 to 18 s each on 16 vCPUs (AMD EPYC), summing to 48 s.", "r²SCAN relaxation (10 atoms, 256 k-points, 6 steps): 28 s on 4 vCPUs (AMD EPYC).", "r²SCAN single point with band energies (10 atoms, 294 k-points, bands at 148 k-points): 14 s on 16 vCPUs (AMD EPYC).", "r²SCAN single point with density of states (10 atoms, 128 k-points, 1,024-point k-mesh for the density of states): 26 s on 4 vCPUs (AMD EPYC).", "r²SCAN+SOC single point with density of states (10 atoms, 128 k-points, 1,024-point k-mesh for the density of states): 27 s on 16 vCPUs (AMD EPYC).", "Together these used 38 vCPU-minutes."]}}